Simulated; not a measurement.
{"material": "Ag(111) on Cu₂O(111) (cuprite structure)", "family": "metal films on oxides and halides", "design": {"metal": "Ag(111)", "substrate": "Cu2O(111)"}, "interface": "Ag(111) on Cu₂O(111) (cuprite structure)", "metal_structure": "fcc", "model": "A clean film on a clean face, at 0 K. It is strained to a common cell with at least six of its atoms to a layer, and never to a smaller one or a multiple of that, even where the two lattices match, so it usually meets the face at many different sites. The work of adhesion is the work to part them, or twice the metal's surface energy if that is less. The contact angle follows from it by the Young–Dupré equation.", "method": "r²SCAN+rVV10 with PAW at 450 eV, in the DFT code. The learned potential PET-MAD searched for the face's reconstruction and the film's placing, and DFT relaxed the lowest that it found, with the ceramic's lower half held and the film's outer layers rigid. There is no dipole correction. Each material's crystal and surface energy, and an insulator's band edges, were calculated once beforehand, and aren't among this design's timed runs.", "check_against_measurements": {"summary": "The work of adhesion was compared with published wetting, mostly read at second hand (Harding 1970, Ogino 1973, Li 1992, Gladkikh 2015, and others). Nearly all is of liquid drops, whose works were divided by 0.78, the median ratio of the liquids' measured tensions to the calculated surface energies. On 46 pairs, changes were 0.73 J/m² off, against 0.84 for predicting none, but changes of substrate alone were no better than predicting none, and Fe, Co and Ni on silica came out about 1 J/m² too low. So the least change is supported only for a change of metal. A single contact angle, fitted to all pairs, does better, at 0.60. Pairs that reacted in the laboratory were left out, though some are allowed here, such as Ti on MgO. The angle was not scored, and the height and the barrier are unchecked. Three pairs that were found later, on Y₂O₃ and BaTiO₃, were missed by 0.4 to 0.6 J/m², and leave those figures nearly as they are. Only 16 of the listed crystals were compared, so the rest are unchecked, as are films of Sb, Bi and compounds.", "properties": {"work of adhesion": {"bar": "missed, with an error in a change of 0.73 J/m² where at most 0.45 was allowed, and 73% of signs right where 80% were needed", "least_change_taken_as_resolved": "0.8 J/m²"}}, "failed": {"a work of adhesion's change between two substrates": "an error in a change of 0.68 J/m², against a bar of 0.45 and 0.60 for predicting no change"}}, "warnings": ["A barrier below about 1 eV may be no barrier at all, since r²SCAN's Fermi level stops near its own conduction edge, which lies up to 0.8 eV below HSE06's."], "work_of_adhesion_J_per_m2": 1.59, "work_to_part_J_per_m2": 1.59, "work_to_part_before_sides_relax_J_per_m2": 1.86, "work_to_part_by_PET_MAD_J_per_m2": 1.24, "given_back_as_sides_relax_J_per_m2": {"film": 0.04, "ceramic": 0.22}, "contact_angle_degrees": 73, "metal_surface_energy_J_per_m2": 1.24, "ceramic_surface_energy_mean_of_both_faces_J_per_m2": 1.05, "first_layer_above_highest_ceramic_atom_angstrom": 1.94, "first_layer_to_nearest_ceramic_atom": {"Ag–O": {"least_angstrom": 2.27, "mean_angstrom": 2.94, "film_atoms": 13, "film_atoms_near_the_least": 4, "near_means_within_angstrom": 0.35}, "Ag–Cu": {"least_angstrom": 2.53, "mean_angstrom": 2.72, "film_atoms": 13, "film_atoms_near_the_least": 12, "near_means_within_angstrom": 0.35}}, "in_the_top_angstrom_of_a_cell_of_the_bare_face": "1 O and 4 Cu", "area_angstrom2": 92.9, "film_principal_strains": [-0.003, -0.003], "angle_as_laid_between_film_shortest_in_plane_bond_and_face_shortest_repeat_degrees": 16.1, "k_mesh": [3, 3, 1], "electron_barrier_with_HSE06_edges_eV": 0.95, "ceramic_HSE06_gap_on_its_mesh_eV": 2.07, "barrier_range_over_the_middle_atoms_eV": 0.41, "barrier_definition": "The bulk's HSE06 conduction edge, lined up on the electrostatic potential at the slab's middle atoms, less the slab's r²SCAN+rVV10 Fermi level. The range is the span of those atoms' line-ups. That span is between single sites of a thin, relaxed slab, and isn't the mean's error. In 173 test designs the innermost atoms alone moved the mean by at most about 0.25 eV.", "bulk_HSE06_and_r2SCAN_edges_seconds_on_16_CPUs": 8, "structure_relaxed_by_PET_MAD": {"cell_angstrom": [[8.971, 5.179, 0.0], [-8.971, 5.179, 0.0], [0.0, 0.0, 28.532]], "elements": ["O", "O", "O", "Cu", "Cu", "Cu", "Cu", "Cu", "Cu", "Cu", "Cu", "Cu", "Cu", "Cu", "Cu", "O", "O", "O", "O", "O", "O", "Cu", "Cu", "Cu", "Cu", "Cu", "Cu", "Cu", "Cu", "Cu", "Cu", "Cu", "Cu", "O", "O", "O", "O", "O", "O", "Cu", "Cu", "Cu", "Cu", "Cu", "Cu", "Cu", "Cu", "Cu", "Cu", "Cu", "Cu", "O", "O", "O", "O", "O", "O", "Cu", "Cu", "Cu", "Cu", "Cu", "Cu", "Cu", "Cu", "Cu", "Cu", "Cu", "Cu", "O", "O", "O", "Ag", "Ag", "Ag", "Ag", "Ag", "Ag", "Ag", "Ag", "Ag", "Ag", "Ag", "Ag", "Ag", "Ag", "Ag", "Ag", "Ag", "Ag", "Ag", "Ag", "Ag", "Ag", "Ag", "Ag", "Ag", "Ag", "Ag", "Ag", "Ag", "Ag", "Ag", "Ag", "Ag", "Ag", "Ag", "Ag", "Ag", "Ag", "Ag", "Ag", "Ag", "Ag", "Ag", "Ag", "Ag", "Ag", "Ag", "Ag", "Ag", "Ag", "Ag", "Ag"], "positions_angstrom": [[-2.546, 5.028, 5.5], [-8.527, 5.028, 5.5], [3.434, 5.028, 5.5], [-4.913, 3.242, 6.388], [-1.922, 8.421, 6.388], [1.068, 3.242, 6.388], [-1.171, 5.974, 6.198], [-7.151, 5.974, 6.198], [4.81, 5.974, 6.198], [0.428, 8.524, 6.139], [3.418, 3.344, 6.139], [-2.562, 3.344, 6.139], [1.93, 5.77, 6.181], [-4.051, 5.77, 6.181], [7.91, 5.77, 6.181], [0.435, 6.758, 6.677], [-5.546, 6.758, 6.677], [-2.556, 1.579, 6.677], [2.968, 8.63, 7.92], [5.958, 3.451, 7.92], [-0.022, 3.451, 7.92], [0.164, 6.842, 8.526], [-5.816, 6.842, 8.526], [-2.826, 1.663, 8.526], [-4.536, 4.311, 8.654], [7.426, 4.311, 8.654], [1.445, 4.311, 8.654], [3.017, 6.925, 8.591], [-2.964, 6.925, 8.591], [0.027, 1.746, 8.591], [-7.46, 4.321, 8.583], [4.501, 4.321, 8.583], [-1.48, 4.321, 8.583], [-2.99, 5.179, 9.154], [0.0, 0.0, 9.154], [2.99, 5.179, 9.154], [-0.021, 6.901, 10.367], [2.954, 1.752, 10.365], [-3.025, 1.731, 10.365], [-3.038, 5.185, 10.968], [8.994, 5.153, 10.97], [2.987, 5.219, 10.969], [1.484, 7.77, 11.042], [-4.506, 7.788, 11.036], [-1.512, 2.593, 11.007], [-0.024, 5.152, 11.011], [-6.015, 5.181, 11.009], [5.965, 5.16, 10.998], [-1.535, 7.778, 10.992], [1.443, 2.609, 11.035], [4.434, 7.789, 11.001], [-6.007, 3.472, 11.731], [-3.007, 8.634, 11.72], [-0.048, 3.45, 11.746], [-3.13, 5.163, 12.783], [9.016, 5.131, 12.789], [2.98, 5.253, 12.789], [3.244, 8.746, 13.665], [6.126, 3.618, 13.66], [-0.476, 3.344, 13.649], [-1.622, 5.986, 13.404], [1.534, 0.869, 13.305], [4.494, 6.058, 13.42], [-0.027, 8.574, 13.352], [2.959, 3.512, 13.322], [-3.067, 3.424, 13.377], [1.438, 6.048, 13.335], [-4.572, 6.118, 13.365], [7.485, 5.958, 13.38], [-0.092, 6.841, 13.846], [2.93, 1.821, 13.95], [6.016, 6.874, 13.944], [5.984, 12.457, 15.803], [3.938, 10.422, 15.883], [1.803, 8.558, 15.839], [8.768, 11.713, 16.087], [3.267, 13.318, 16.031], [1.135, 11.303, 15.961], [7.974, 14.521, 15.807], [0.558, 14.139, 15.946], [-1.49, 12.188, 15.933], [5.288, 15.242, 15.864], [6.769, 9.712, 15.816], [-4.425, 12.927, 15.868], [2.57, 16.119, 15.875], [7.593, 12.921, 18.3], [5.544, 10.909, 18.224], [3.459, 8.915, 18.292], [10.385, 12.114, 18.313], [4.87, 13.697, 18.305], [2.786, 11.69, 18.301], [0.684, 9.702, 18.256], [2.106, 14.512, 18.31], [0.028, 12.514, 18.322], [-2.052, 10.534, 18.258], [-0.68, 15.294, 18.326], [-2.753, 13.31, 18.258], [4.18, 16.492, 18.256], [9.218, 13.302, 20.68], [7.148, 11.31, 20.68], [5.078, 9.318, 20.68], [3.008, 7.326, 20.68], [6.458, 14.099, 20.68], [4.388, 12.107, 20.68], [2.318, 10.115, 20.68], [3.698, 14.896, 20.68], [1.627, 12.904, 20.68], [-0.443, 10.912, 20.68], [0.937, 15.693, 20.68], [-1.133, 13.701, 20.68], [-3.203, 11.709, 20.68], [5.998, 12.506, 23.032], [3.928, 10.514, 23.032], [1.857, 8.522, 23.032], [8.758, 11.709, 23.032], [3.238, 13.302, 23.032], [1.167, 11.31, 23.032], [8.068, 14.498, 23.032], [0.477, 14.099, 23.032], [-1.593, 12.107, 23.032], [5.308, 15.294, 23.032], [6.688, 9.717, 23.032], [-4.353, 12.904, 23.032], [2.548, 16.091, 23.032]]}, "structure_relaxed_by_DFT": {"cell_angstrom": [[8.971, 5.179, 0.0], [-8.971, 5.179, 0.0], [0.0, 0.0, 28.532]], "elements": ["O", "O", "O", "Cu", "Cu", "Cu", "Cu", "Cu", "Cu", "Cu", "Cu", "Cu", "Cu", "Cu", "Cu", "O", "O", "O", "O", "O", "O", "Cu", "Cu", "Cu", "Cu", "Cu", "Cu", "Cu", "Cu", "Cu", "Cu", "Cu", "Cu", "O", "O", "O", "O", "O", "O", "Cu", "Cu", "Cu", "Cu", "Cu", "Cu", "Cu", "Cu", "Cu", "Cu", "Cu", "Cu", "O", "O", "O", "O", "O", "O", "Cu", "Cu", "Cu", "Cu", "Cu", "Cu", "Cu", "Cu", "Cu", "Cu", "Cu", "Cu", "O", "O", "O", "Ag", "Ag", "Ag", "Ag", "Ag", "Ag", "Ag", "Ag", "Ag", "Ag", "Ag", "Ag", "Ag", "Ag", "Ag", "Ag", "Ag", "Ag", "Ag", "Ag", "Ag", "Ag", "Ag", "Ag", "Ag", "Ag", "Ag", "Ag", "Ag", "Ag", "Ag", "Ag", "Ag", "Ag", "Ag", "Ag", "Ag", "Ag", "Ag", "Ag", "Ag", "Ag", "Ag", "Ag", "Ag", "Ag", "Ag", "Ag", "Ag", "Ag", "Ag", "Ag"], "positions_angstrom": [[-2.546, 5.028, 5.5], [-8.527, 5.028, 5.5], [3.434, 5.028, 5.5], [-4.913, 3.242, 6.388], [-1.922, 8.421, 6.388], [1.068, 3.242, 6.388], [-1.171, 5.974, 6.198], [-7.151, 5.974, 6.198], [4.81, 5.974, 6.198], [0.428, 8.524, 6.139], [3.418, 3.344, 6.139], [-2.562, 3.344, 6.139], [1.93, 5.77, 6.181], [-4.051, 5.77, 6.181], [7.91, 5.77, 6.181], [0.435, 6.758, 6.677], [-5.546, 6.758, 6.677], [-2.556, 1.579, 6.677], [2.968, 8.63, 7.92], [5.958, 3.451, 7.92], [-0.022, 3.451, 7.92], [0.164, 6.842, 8.526], [-5.816, 6.842, 8.526], [-2.826, 1.663, 8.526], [-4.536, 4.311, 8.654], [7.426, 4.311, 8.654], [1.445, 4.311, 8.654], [3.017, 6.925, 8.591], [-2.964, 6.925, 8.591], [0.027, 1.746, 8.591], [-7.46, 4.321, 8.583], [4.501, 4.321, 8.583], [-1.48, 4.321, 8.583], [-2.99, 5.179, 9.154], [0.0, 0.0, 9.154], [2.99, 5.179, 9.154], [-0.019, 6.913, 10.368], [2.953, 1.762, 10.365], [-3.025, 1.739, 10.37], [-3.032, 5.199, 10.964], [9.001, 5.167, 10.966], [2.984, 5.221, 10.966], [1.489, 7.787, 11.042], [-4.508, 7.807, 11.039], [-1.517, 2.606, 11.034], [-0.04, 5.164, 11.022], [-6.01, 5.19, 11.016], [5.966, 5.169, 11.018], [-1.539, 7.786, 10.994], [1.438, 2.624, 11.033], [4.437, 7.802, 11.019], [-6.005, 3.482, 11.757], [-3.007, 8.64, 11.745], [-0.049, 3.464, 11.771], [-3.132, 5.179, 12.772], [9.013, 5.157, 12.779], [2.971, 5.261, 12.779], [3.239, 8.833, 13.696], [6.216, 3.628, 13.684], [-0.52, 3.352, 13.672], [-1.628, 6.013, 13.388], [1.524, 0.898, 13.299], [4.481, 6.055, 13.418], [-0.016, 8.6, 13.345], [2.928, 3.525, 13.313], [-3.086, 3.435, 13.359], [1.437, 6.056, 13.336], [-4.576, 6.13, 13.349], [7.474, 5.98, 13.351], [-0.091, 6.86, 13.821], [2.929, 1.836, 13.933], [5.999, 6.884, 13.918], [5.987, 12.441, 15.778], [3.942, 10.408, 15.852], [1.8, 8.534, 15.829], [8.768, 11.692, 16.058], [3.278, 13.311, 16.008], [1.146, 11.28, 15.935], [7.978, 14.506, 15.778], [0.572, 14.118, 15.916], [-1.478, 12.171, 15.908], [5.298, 15.245, 15.841], [6.78, 9.69, 15.758], [-4.425, 12.912, 15.85], [2.572, 16.1, 15.846], [7.595, 12.915, 18.247], [5.552, 10.9, 18.168], [3.461, 8.911, 18.248], [10.386, 12.108, 18.26], [4.874, 13.689, 18.26], [2.793, 11.683, 18.247], [0.68, 9.694, 18.213], [2.106, 14.511, 18.262], [0.038, 12.504, 18.271], [-2.05, 10.532, 18.208], [-0.684, 15.279, 18.27], [-2.754, 13.303, 18.205], [4.182, 16.486, 18.21], [9.22, 13.304, 20.594], [7.15, 11.312, 20.594], [5.079, 9.32, 20.594], [3.009, 7.328, 20.594], [6.46, 14.101, 20.594], [4.389, 12.109, 20.594], [2.319, 10.117, 20.594], [3.699, 14.898, 20.594], [1.629, 12.906, 20.594], [-0.441, 10.914, 20.594], [0.939, 15.694, 20.594], [-1.131, 13.702, 20.594], [-3.201, 11.71, 20.594], [6.0, 12.507, 22.947], [3.929, 10.515, 22.947], [1.859, 8.523, 22.947], [8.76, 11.71, 22.947], [3.239, 13.304, 22.947], [1.169, 11.312, 22.947], [8.07, 14.499, 22.947], [0.479, 14.101, 22.947], [-1.591, 12.109, 22.947], [5.31, 15.296, 22.947], [6.69, 9.718, 22.947], [-4.351, 12.906, 22.947], [2.549, 16.093, 22.947]]}, "run_times": ["search of a film's placings with PET-MAD (124 atoms): 78 s on 16 vCPUs (Intel Xeon).", "r²SCAN+rVV10 relaxation of a slab, 5 runs (52 to 124 atoms): 35 to 610 s each on 16 vCPUs (AMD EPYC).", "r²SCAN+rVV10 levels of a slab (124 atoms): 140 s on 16 vCPUs (AMD EPYC)."]}